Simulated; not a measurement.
{"formula": "HNO3", "space_group": "P2_1/c", "property": "band gap", "method": {"name": "HSE06, without phonons or spin–orbit coupling, but for the values that name the coupling", "program": "dft", "known_error": "In our tests on crystals of molecules or rare-gas atoms, HSE06's gap was 2 to 4.6 eV narrower than our G₀W₀'s and 3.8 narrower than one measured band gap, though 0.3 above one edge of absorption."}, "notes": ["Coordinates of k are in the reciprocal axes of the conventional cell."], "structure": {"cell": {"a": 7.28, "b": 8.362, "c": 7.884, "beta": 122.47}, "sites": [["N", "4e", 0.0152, 0.2362, 0.2364], ["N", "4e", 0.4845, 0.0758, 0.7232], ["H", "4e", 0.0239, 0.039, 0.7524], ["H", "4e", 0.4934, 0.1997, 0.2179], ["O", "4e", 0.0851, 0.1174, 0.1988], ["O", "4e", 0.0949, 0.1243, 0.7168], ["O", "4e", 0.1135, 0.7396, 0.212], ["O", "4e", 0.3898, 0.583, 0.5972], ["O", "4e", 0.4041, 0.5455, 0.1228], ["O", "4e", 0.4208, 0.2122, 0.616]], "relaxed_in": "r²SCAN+rVV10", "starting_structure": "a calculated one from the Materials Project"}, "values": {"band_gap_eV": 5.95, "gap_type": "indirect, but nearly direct", "valence_top_at": "zone-boundary point k = (0.5, 0, 0)", "conduction_bottom_at": "Γ", "least_direct_gap_eV": 5.97, "least_direct_gap_at": "Γ", "band_gap_with_spin_orbit_eV": 5.95}, "ground_state": {"method": "r²SCAN+rVV10", "program": "dft", "energy_above_hull_meV_per_atom": 0, "band_gap_eV": 4.42, "magnetic_order": "none"}, "notes_on_the_results": {"notes": ["Spin–orbit coupling doesn't change the gap in r²SCAN on this structure, and so is taken not to change HSE06's."]}, "run_times": {"this_property": ["HSE06 single point with band energies (40 atoms, 20 k-points, bands at 7 k-points): 27 s on 16 vCPUs (AMD EPYC).", "r²SCAN single point (40 atoms, 24 k-points): 13 s on 4 vCPUs (AMD EPYC).", "r²SCAN single point (40 atoms, 90 k-points): 9 s on 16 vCPUs (AMD EPYC).", "r²SCAN single point with band energies, 2 runs (40 atoms, 24 k-points): 8 s (bands at 24 k-points) and 14 s (bands at 70 k-points) on 16 vCPUs (AMD EPYC).", "r²SCAN+SOC single point with band energies (40 atoms, 24 k-points, with a search for the band edges over many further k-points): 17 s on 16 vCPUs (AMD EPYC).", "Together these used 21 vCPU-minutes.", "Of these, the runs added for a study of the band edges with spin–orbit coupling (methods run: r²SCAN, r²SCAN+SOC) used 14 vCPU-minutes.", "A calculation may also rest on runs that weren't added for it."]}}